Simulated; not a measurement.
{"formula": "LiZrCoSn", "space_group": "F-43m", "property": "Mössbauer parameters", "of": {"nucleus": "119Sn"}, "method": {"name": "r²SCAN", "program": "dft", "known_error": "In our tests its isomer shifts missed 27 measured ones by 0.12 mm/s on average, and its splittings were typically a quarter off, and too large for tin(II)."}, "notes": ["The parameters are for atoms at rest. Velocities are for the γ ray of 23.87 keV.", "The isomer shift is against CaSnO₃ or SnO₂, from the density at the nucleus by a straight line that is fitted to the measured shifts of 27 sites. How well it ranks similar crystals hasn't been tested.", "The values leave out spin–orbit coupling.", "The remaining notes are on the crystal's structure and ground state.", "In an intermetallic compound, boride, carbide or silicide of a transition metal, the gap in r²SCAN can be too wide as well as too narrow."], "structure": {"cell": {"a": 6.263}, "sites": [["Li", "4a", 0, 0, 0], ["Zr", "4c", 0.25, 0.25, 0.25], ["Co", "4b", 0.5, 0.5, 0.5], ["Sn", "4d", 0.75, 0.75, 0.75]], "relaxed_in": "r²SCAN", "starting_structure": "a calculated one from the Open Quantum Materials Database"}, "values": {"sites": {"Sn": {"isomer_shift_mm_per_s": 1.36, "quadrupole_splitting_mm_per_s": 0}}}, "ground_state": {"method": "r²SCAN", "program": "dft", "energy_above_hull_meV_per_atom": 0, "magnetic_order": "none"}, "notes_on_the_results": {"notes": ["By Löwdin's projections, Sn's valence shell holds 1.30 s and 3.43 p electrons. These counts move charge from anions to cations, so they compare only between sites with like neighbours, and to about 0.03 electron. In a few test crystals an s electron was worth about +3.6 mm/s of shift, and a p electron −0.4."]}, "run_times": {"this_property": ["r²SCAN single point with electric field gradients (4 atoms, 9×9×9 k-mesh): 11 s on 4 vCPUs (Intel Xeon).", "r²SCAN single point (4 atoms, 9×9×9 k-mesh): 7 s on 4 vCPUs (Intel Xeon).", "Together these used 72 vCPU-seconds."]}}